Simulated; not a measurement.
{"formula": "LaMg5Rh2", "space_group": "Immm", "property": "optical response and colour of a metal", "method": {"name": "r²SCAN", "program": "dft", "known_error": "In our tests on 21 metals, its reflectance near 633 nm missed the measured one by 4 percentage points in the median, but by 19 to 28 in copper, TiN and AuAl₂, and in an earlier test by 38 in VN."}, "notes": ["The spectrum is that of independent particles, without local fields or spin–orbit coupling. The free electrons' damping isn't calculated, but taken as 0.1 eV. The transitions between bands are smeared by 0.1 eV, and their lifetimes, which would smooth peaks and dips, are left out.", "A reflectance is a flat surface's at normal incidence, and the colour is that of its mirror reflection in daylight. They and ε are means over polarisations. The film is free-standing and has that mean ε, and the sunlight is AM1.5G. The sphere is far smaller than the wavelength, and a value for a range is a mean over photon energy. The dip is the lowest clear local minimum from 390 to 750 nm, and its place is only rough.", "r²SCAN misplaces the f levels of La, so the transitions from or to them are unreliable.", "The lowest plasmon is taken as the first energy at which ε₁ rises through zero with an ε₂ under 2, or under 5 if that zero is sharp. The strongest peak of energy loss can lie far higher. Over 8 eV ε₁ often grazes zero, so the plasmon can be many eV wide, and another zero could have counted. Its energy hasn't been tested against measurement."], "structure": {"cell": {"a": 4.19, "b": 8.296, "c": 9.738}, "sites": [["La", "2a", 0, 0, 0], ["Mg", "2d", 0.5, 0, 0.5], ["Mg", "8l", 0, 0.1808, 0.3324], ["Rh", "4j", 0.5, 0, 0.2276]], "relaxed_in": "r²SCAN", "starting_structure": "a calculated one from the Alexandria database"}, "values": {"unscreened_plasma_energy_of_free_electrons_eV": 4.48, "least_unscreened_plasma_energy_over_polarisations_eV": 4.28, "polarisation_of_plasmon_and_onset": "along a", "lowest_plasmon_eV": 12.32, "interband_onset_eV": null, "reflectance_percent": {"450 nm": 54, "550 nm": 60, "633 nm": 67, "650 nm": 69}, "permittivity_at_633_nm": {"ε1": -11, "ε2": 12}, "dip_in_reflectance": {"wavelength_nm": 420, "reflectance_percent": 52}, "interband_ε2": {"0.5 eV": 100, "0.75 eV": 64, "1 eV": 38, "1.25 eV": 30, "1.5 eV": 19, "2 eV": 12, "3 eV": 9.9, "5 eV": 4.0}, "plasmonic_quality_−ε1/ε2_at_633_nm": 0.84, "colour_CIELAB": {"L*": 82, "a*": 2, "b*": 6, "C*": 6}, "sunlight_absorbed_by_an_opaque_piece_percent": 31, "daylight_through_a_10_nm_film_percent": 34, "width_of_hyperbolic_range_eV": 0.0, "absorption_of_a_small_sphere_in_water_um2_per_um3": {"400 to 700 nm": 23, "700 to 1350 nm": 4.0}, "mean_interband_ε2_from_800_to_2500_nm": 46}, "ground_state": {"method": "r²SCAN", "program": "dft", "energy_above_hull_meV_per_atom": 16, "magnetic_order": "none"}, "notes_on_the_results": {"notes": ["The free electrons' plasma energy is 4.48 eV (4.8 along a, 4.3 along b and 4.4 along c). The plasmon is given for light polarised along a, where the crystal conducts best. With the transitions between bands, the lowest plasmon lies at 12.32 eV, where that polarisation's ε₁ rises through zero and ε₂, with the free electrons' part, is 0.74.", "For light polarised along a, the ε₂ of the transitions between bands is already over 1 at 0.3 eV, the lowest energy that is looked at, so no onset is given. A clear window, in which it stays under 1 just above the plasmon, is looked for only where the plasmon lies under 5 eV.", "At 633 nm, by axis, ε is −12 + 20i along a, −6.1 + 8.0i along b and −13 + 9.9i along c. Depending on the polarisation, it reflects 68% along a, 59% along b and 75% along c, a contrast of 15 points by the unrounded values.", "The absorption of a small sphere of it in water has no strong, clear peak between 0.5 and 5 eV, but rises to 130 μm² per μm³ by 5 eV. The sphere's plasmon needs ε₁ near −3.5 and a small ε₂."]}, "run_times": {"this_property": ["r²SCAN single point with independent-particle optics (8 atoms, 432 k-points, 216-point k-mesh for the optics, 121 bands, k·p interpolation between the k-points): 90 s on 4 vCPUs (AMD EPYC)."]}}